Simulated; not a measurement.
{"material": "amorphous SiO₂/largely crystalline HfO₂ with an oxide layer of 50% Ba and 50% Bi", "family": "dipole layers between amorphous silica and largely crystalline hafnia", "design": {"dopant": "Ba", "codopant": "Bi", "share": 50}, "added_cations_1e14_per_cm2": {"Ba": 3.63, "Bi": 3.63}, "method": "Learned potentials made this structure. NEP89 quenched the two films, and PET-MAD relaxed them, and then, with every mass set to 25 u, melted the middle of the stack at 5000 K, held it at 3200 K for 4.5 ps, cooled it to 1400 K in 9 ps and then to 100 K, and relaxed it. r²SCAN at 500 eV (PAW, Γ point, dipole correction) then relaxed it for up to 12 steps, towards 0.12 eV/Å. Atoms tagged 0 stayed where the potentials put them, and those tagged 2 moved as one body. The undoped stacks' and crystalline oxides' values were calculated beforehand in the DFT code, with the same PAW files. A threshold shift is the vacuum step of a blank, which is the same stack with a layer of HfO₂, less this stack's.", "check_against_measurements": "This method missed its check: for six elements, differences between mean shifts were 0.32 V off, where 0.25 was allowed and predicting no change gives 0.44. That supports a large change's direction, and not its size. The other quantities are unchecked. No measured shift was compared for Ba. No measured shift was compared for Bi.", "limits": "There is no silicon channel, gate metal or fixed charge, and the layer was put at the interface by hand. The potentials have no explicit long-range electrostatics. PET-MAD's energies favour large dipoles more than r²SCAN's do, so it probably exaggerates differences between layers. The slab's free faces can set its gap. The melt's height is fixed by an assumed volume for each oxide, which the added thickness mostly repeats.", "note": "This is one small glass. Its step scatters from glass to glass by 0.6 to 1.2 V, depending on the layer, so only the mean of many is a prediction. A state's shares are as the DFT code divides it among the atoms, and another division would give other shares.", "zero_of_the_shifts": "The blank only adds HfO₂ to HfO₂, which should shift nothing, yet its vacuum step lies 0.26 ± 0.05 V from that of the stack with no layer, for an unknown cause. So the zero of these shifts is unsure by about that much, and those from the blank were mostly more negative than the measured ones.", "threshold_shift_of_all_cells_V": {"mean": -1.156, "standard_error": 0.077, "cells": 127, "mean_from_the_stack_with_no_layer": -0.893}, "r2SCAN": {"vacuum_step_hafnia_less_silica_eV": -0.175, "slab_gap_eV": 3.146, "highest_filled_state_shares": {"O": 0.76, "Si": 0.01, "Hf": 0.03, "Ba": 0.01, "Bi": 0.2}, "lowest_empty_state_shares": {"O": 0.43, "Si": 0.0, "Hf": 0.06, "Ba": 0.01, "Bi": 0.5}, "threshold_shift_V": -1.443, "largest_force_left_eV_per_angstrom": 0.106, "dopants": {"Ba": {"effective_coordination_number": 6.66, "oxygen_bond_angstrom": 2.766, "share_of_its_oxygens_on_Si": 0.59, "share_of_its_oxygens_on_Hf": 0.52}, "Bi": {"effective_coordination_number": 3.36, "oxygen_bond_angstrom": 2.165, "share_of_its_oxygens_on_Si": 0.42, "share_of_its_oxygens_on_Hf": 0.5}}, "Si_O_Si_bridges": 41, "oxygens_on_one_Si": 14, "O_O_bonds": 0}, "structure_from_the_learned_potentials": {"cell_angstrom": [10.5, 10.5, 30.0], "elements": "O O O O O O Si Si O Si Si O Si Si O O O Si O O O O O Si O Si O O O O O O Si O O Si Si Si O Si O O O O Si O O O Si O O Si Si Si O Si O O O Si O Si O O O Si O O O Si O O O Hf O Hf O O Hf O O O O O Hf Hf O O O O O O Hf O Hf O O O O Hf O O O O O O Hf Hf Hf Hf O O Hf O O O Hf Hf O O O Hf O O O Hf Hf Hf O Hf O O O Hf Hf O O Hf O O O O O Hf Ba Bi O Bi O O Ba O Ba O O O Bi O O Ba Bi O", "tags": "010010110101110000001111100001100101110110010101000011100010001111111111211221122212122212112112111122211112121122222122212122222121121112112111111111111111111111", "positions_angstrom": [[6.141, 8.973, 7.536], [1.794, 3.977, 10.412], [9.391, 1.949, 9.295], [10.166, 5.298, 6.489], [1.06, 7.709, 9.995], [6.963, 2.756, 8.648], [8.332, 3.237, 9.455], [2.329, 9.087, 13.184], [1.742, 6.793, 5.717], [4.367, 6.967, 12.5], [8.683, 5.002, 7.096], [8.816, 0.354, 11.432], [7.423, 4.666, 12.053], [8.428, 10.487, 13.06], [5.403, 3.307, 6.69], [3.148, 7.397, 7.894], [1.824, 9.548, 8.219], [3.17, 6.574, 6.49], [3.683, 3.306, 8.668], [4.172, 9.455, 9.285], [5.635, 2.556, 15.181], [6.536, 5.496, 10.952], [9.428, 7.495, 11.509], [3.198, 3.225, 10.178], [4.218, 6.604, 10.839], [0.199, 6.823, 6.24], [8.494, 9.266, 6.812], [4.538, 7.1, 5.761], [6.724, 8.22, 5.24], [3.162, 1.682, 10.665], [1.155, 6.091, 11.979], [7.877, 6.436, 6.874], [0.592, 8.653, 8.806], [10.409, 3.688, 12.287], [10.077, 9.801, 9.289], [9.026, 0.415, 9.813], [0.545, 7.484, 11.493], [4.293, 2.441, 16.263], [7.638, 0.006, 9.05], [8.713, 7.416, 12.977], [3.859, 0.926, 16.415], [3.407, 5.007, 6.741], [8.854, 4.558, 8.669], [2.427, 3.945, 12.856], [5.357, 8.448, 6.179], [7.214, 0.988, 13.632], [4.016, 9.436, 6.521], [5.419, 8.186, 12.452], [8.147, 7.855, 6.03], [7.968, 3.675, 6.41], [6.979, 1.038, 6.702], [7.304, 10.127, 7.523], [4.117, 0.826, 11.716], [5.116, 5.369, 10.236], [6.714, 3.632, 13.161], [4.506, 4.257, 7.657], [0.11, 7.644, 7.642], [5.345, 5.358, 8.57], [7.98, 5.933, 12.913], [3.329, 9.028, 7.969], [9.567, 7.525, 5.262], [6.842, 2.643, 7.038], [8.105, 3.592, 11.01], [9.701, 0.294, 13.942], [3.088, 7.643, 13.249], [7.076, 2.485, 14.356], [4.46, 4.008, 10.9], [2.191, 9.849, 14.552], [9.712, 7.379, 14.218], [1.207, 4.478, 11.911], [0.963, 8.792, 12.355], [3.181, 10.063, 12.142], [10.446, 3.57, 24.758], [5.738, 6.952, 17.528], [7.101, 5.679, 16.798], [10.445, 10.26, 23.232], [5.195, 9.142, 22.945], [5.631, 0.381, 18.886], [3.594, 3.989, 19.22], [5.194, 6.42, 22.746], [5.196, 3.89, 22.936], [6.943, 3.571, 24.755], [3.42, 0.33, 20.964], [8.695, 9.145, 22.94], [5.431, 1.304, 20.632], [6.945, 5.009, 23.226], [10.447, 6.376, 24.698], [10.443, 1.127, 24.709], [7.138, 2.404, 20.339], [1.694, 9.14, 22.941], [0.054, 5.199, 21.048], [4.388, 2.921, 20.553], [1.694, 7.668, 24.329], [4.757, 5.685, 18.852], [4.196, 3.715, 13.612], [8.696, 3.895, 22.944], [10.439, 10.413, 21.106], [8.776, 0.134, 18.98], [10.314, 6.009, 16.888], [7.069, 9.492, 18.939], [5.203, 1.169, 22.748], [8.695, 6.422, 22.743], [3.442, 8.816, 24.76], [7.03, 10.337, 21.096], [3.378, 5.256, 21.059], [1.225, 0.108, 18.909], [8.792, 6.377, 20.569], [1.695, 2.421, 24.334], [4.985, 6.614, 20.681], [5.194, 7.669, 24.332], [1.811, 5.259, 18.879], [6.702, 8.766, 17.098], [10.447, 5.007, 23.226], [3.446, 6.373, 24.702], [1.699, 6.417, 22.744], [10.443, 8.817, 24.757], [3.445, 10.254, 23.231], [10.346, 9.104, 19.229], [6.944, 6.377, 24.701], [6.945, 8.818, 24.758], [8.696, 1.175, 22.748], [1.582, 1.171, 20.566], [1.697, 3.888, 22.94], [0.005, 7.716, 20.768], [3.446, 3.568, 24.757], [3.446, 5.006, 23.227], [8.694, 7.672, 24.328], [5.196, 2.423, 24.331], [3.448, 1.126, 24.701], [8.674, 1.267, 20.669], [1.691, 1.168, 22.751], [3.369, 7.822, 20.739], [4.742, 5.637, 13.306], [6.945, 10.26, 23.233], [0.149, 3.926, 19.279], [10.298, 2.467, 20.613], [10.128, 8.997, 17.174], [8.695, 2.422, 24.335], [8.229, 2.859, 15.379], [1.955, 2.744, 19.3], [6.949, 1.128, 24.709], [4.581, 3.216, 17.644], [3.316, 3.408, 15.366], [1.748, 6.695, 20.581], [5.021, 9.672, 14.909], [8.944, 7.454, 16.244], [1.498, 7.808, 18.722], [7.798, 3.718, 17.5], [5.737, 7.982, 19.38], [4.219, 7.604, 16.566], [0.868, 1.429, 12.438], [8.853, 4.973, 19.142], [0.312, 0.829, 16.309], [8.471, 7.962, 19.328], [4.29, 1.793, 12.982], [5.552, 0.334, 11.196], [1.793, 6.519, 17.05], [6.904, 5.78, 21.073], [7.907, 8.907, 13.075], [3.501, 9.579, 18.399], [5.836, 8.925, 10.442], [9.856, 3.014, 17.71]]}, "structure_after_r2SCAN": {"cell_angstrom": [10.5, 10.5, 30.0], "elements": "O O O O O O Si Si O Si Si O Si Si O O O Si O O O O O Si O Si O O O O O O Si O O Si Si Si O Si O O O O Si O O O Si O O Si Si Si O Si O O O Si O Si O O O Si O O O Si O O O Hf O Hf O O Hf O O O O O Hf Hf O O O O O O Hf O Hf O O O O Hf O O O O O O Hf Hf Hf Hf O O Hf O O O Hf Hf O O O Hf O O O Hf Hf Hf O Hf O O O Hf Hf O O Hf O O O O O Hf Ba Bi O Bi O O Ba O Ba O O O Bi O O Ba Bi O", "tags": "010010110101110000001111100001100101110110010101000011100010001111111111211221122212122212112112111122211112121122222122212122222121121112112111111111111111111111", "positions_angstrom": [[6.141, 8.973, 7.536], [1.864, 3.914, 10.5], [9.391, 1.949, 9.295], [10.166, 5.298, 6.489], [1.118, 7.699, 9.959], [6.963, 2.756, 8.648], [8.346, 3.232, 9.449], [2.49, 9.083, 13.123], [1.742, 6.793, 5.717], [4.485, 6.95, 12.51], [8.683, 5.002, 7.096], [8.894, 0.333, 11.412], [7.526, 4.686, 12.032], [8.602, 10.461, 13.041], [5.403, 3.307, 6.69], [3.148, 7.397, 7.894], [1.824, 9.548, 8.219], [3.17, 6.574, 6.49], [3.683, 3.306, 8.668], [4.172, 9.455, 9.285], [5.833, 2.443, 15.051], [6.624, 5.476, 10.91], [9.535, 7.496, 11.466], [3.27, 3.205, 10.198], [4.3, 6.597, 10.848], [0.199, 6.823, 6.24], [8.494, 9.266, 6.812], [4.538, 7.1, 5.761], [6.724, 8.22, 5.24], [3.276, 1.646, 10.621], [1.288, 6.091, 11.954], [7.877, 6.436, 6.874], [0.592, 8.653, 8.806], [10.51, 3.706, 12.381], [10.077, 9.801, 9.289], [9.04, 0.415, 9.805], [0.655, 7.476, 11.476], [4.607, 2.384, 16.221], [7.638, 0.006, 9.05], [8.848, 7.413, 12.948], [4.101, 0.891, 16.369], [3.407, 5.007, 6.741], [8.854, 4.558, 8.669], [2.555, 3.964, 12.933], [5.357, 8.448, 6.179], [7.4, 0.981, 13.558], [4.016, 9.436, 6.521], [5.547, 8.161, 12.431], [8.147, 7.855, 6.03], [7.968, 3.675, 6.41], [6.979, 1.038, 6.702], [7.304, 10.127, 7.523], [4.242, 0.807, 11.669], [5.182, 5.359, 10.24], [6.835, 3.638, 13.126], [4.506, 4.257, 7.657], [0.11, 7.644, 7.642], [5.345, 5.358, 8.57], [8.063, 5.962, 12.878], [3.329, 9.028, 7.969], [9.567, 7.525, 5.262], [6.842, 2.643, 7.038], [8.204, 3.592, 11.006], [9.899, 0.263, 13.877], [3.21, 7.625, 13.252], [7.284, 2.476, 14.282], [4.539, 3.993, 10.897], [2.373, 9.906, 14.451], [9.944, 7.339, 14.09], [1.316, 4.478, 11.998], [1.121, 8.794, 12.296], [3.351, 10.006, 12.052], [11.076, 3.536, 24.567], [6.293, 6.943, 17.33], [7.606, 5.617, 16.643], [11.074, 10.226, 23.042], [5.824, 9.108, 22.755], [6.231, 0.343, 18.683], [4.172, 3.971, 19.084], [5.824, 6.386, 22.556], [5.825, 3.856, 22.746], [7.572, 3.537, 24.565], [4.038, 0.304, 20.763], [9.324, 9.111, 22.749], [6.046, 1.276, 20.438], [7.574, 4.975, 23.036], [11.077, 6.342, 24.507], [11.072, 1.093, 24.519], [7.766, 2.357, 20.102], [2.323, 9.106, 22.75], [0.68, 5.154, 20.84], [5.011, 2.893, 20.384], [2.323, 7.634, 24.139], [5.345, 5.661, 18.655], [4.363, 3.69, 13.614], [9.325, 3.861, 22.753], [11.047, 10.384, 20.921], [9.402, 0.078, 18.77], [10.938, 5.849, 16.647], [7.676, 9.464, 18.738], [5.832, 1.135, 22.558], [9.324, 6.389, 22.553], [4.071, 8.782, 24.569], [7.651, 10.307, 20.892], [3.994, 5.219, 20.872], [1.83, 0.066, 18.752], [9.41, 6.346, 20.394], [2.324, 2.387, 24.144], [5.616, 6.573, 20.491], [5.824, 7.635, 24.142], [2.399, 5.221, 18.672], [7.299, 8.733, 16.9], [11.076, 4.973, 23.036], [4.075, 6.34, 24.511], [2.329, 6.384, 22.553], [11.072, 8.784, 24.566], [4.074, 10.22, 23.041], [10.959, 9.047, 19.082], [7.573, 6.343, 24.51], [7.574, 8.784, 24.568], [9.325, 1.141, 22.558], [2.184, 1.153, 20.384], [2.326, 3.854, 22.749], [0.622, 7.684, 20.628], [4.075, 3.534, 24.566], [4.075, 4.972, 23.036], [9.323, 7.639, 24.138], [5.826, 2.389, 24.14], [4.077, 1.092, 24.51], [9.293, 1.214, 20.474], [2.32, 1.134, 22.561], [3.99, 7.77, 20.564], [4.879, 5.615, 13.29], [7.574, 10.227, 23.043], [0.73, 3.887, 19.067], [10.895, 2.436, 20.411], [10.807, 8.856, 17.02], [9.325, 2.388, 24.144], [8.451, 2.848, 15.27], [2.547, 2.722, 19.128], [7.579, 1.094, 24.518], [5.129, 3.138, 17.531], [3.594, 3.414, 15.42], [2.356, 6.647, 20.414], [5.375, 9.69, 14.834], [9.514, 7.328, 16.209], [2.101, 7.748, 18.583], [8.286, 3.674, 17.428], [6.362, 7.949, 19.201], [4.779, 7.597, 16.356], [1.001, 1.426, 12.398], [9.453, 4.978, 18.941], [0.842, 0.759, 16.245], [9.086, 7.927, 19.152], [4.372, 1.784, 12.928], [5.679, 0.323, 11.144], [2.362, 6.496, 16.865], [7.526, 5.74, 20.878], [8.047, 8.895, 13.084], [4.088, 9.493, 18.36], [5.864, 8.894, 10.408], [10.349, 2.955, 17.552]]}, "run_times": ["melt and quench of 2 cells with the learned potential PET-MAD, 64 runs (162 atoms): 2,281 to 5,493 s each on 4 vCPUs (AMD EPYC, Intel Xeon).", "r²SCAN relaxation, 128 runs (162 atoms): 98 to 1,058 s each on 16 vCPUs (AMD EPYC, Intel Xeon).", "HSE06 single point, 4 runs (162 atoms): 398 to 1,083 s each on 16 vCPUs (AMD EPYC, Intel Xeon)."]}